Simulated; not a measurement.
{"what": "The passage of one Ar atom from the gas through monolayer h-BN with a triangular 16-atom hole (ten B and six N) whose 12 rim atoms are replaced by O.", "series": ["Gases through monolayer h-BN with a triangular 16-atom hole (ten B and six N) whose 12 rim atoms are replaced by O (the gas changes)", "Ar through openings in monolayer h-BN (the opening changes)"], "method": "Plane-wave PAW DFT in VASP 6.6.1, with Gaussian smearing of 0.01 eV, and a correction of the energy for the cell's dipole. Structures, and every value that names no other method, are from r²SCAN+rVV10 on Γ alone, at its own lattice constant. Structures, paths and vibrations are on quicker settings (450 eV, coarser grids and softer datasets), and the values under energies are single points at 500 eV. At each minimum and top the next lower total moment was tried too. So was the next higher, if the free guest and the empty sheet have that much, if moments were opposed, or if the gap for turning a spin was under 1.2 eV. Where a low-lying state had two or more unpaired electrons on separate atoms, one start with those opposed was tried as well. The values of HSE06+D3(BJ), rev-vdW-DF2, RPBE+D3(0) are single points at those structures, from r²SCAN+rVV10's lowest spin state and any of another total within 0.4 eV, and not their own minima or saddles. D3 is added by the library dftd3, with no three-body term. The periodic cell is neutral, with one guest, and the sheet free-standing, with no substrate or field. Spin is collinear, with no spin–orbit coupling. Energies are static, with no zero-point or thermal terms, except where they say so.", "search": "The learned potential PET-MAD-S 1.6 proposed the structures. It relaxed the gas from 36 random places and turns within the sheet, each at a fixed height and within 4.0 Å of the defect's middle, and from ten above it. From 1 of the lowest of those in which the gas and the sheet stayed whole, it pulled the gas out to both sides, which gave 1 whole way through. r²SCAN+rVV10 followed the lowest from end to end, by our own optimiser: each image was relaxed across the path, with a spring to its proposed place, and the saddles of any highest humps were then converged with no spring. A saddle's order was tested only in the gas's own vibrations. Minima were relaxed in r²SCAN+rVV10 with every atom free and the cell fixed. No way was tried on which the gas comes out in pieces or changes atoms with the sheet, and reactions weren't searched for, so a lower route or minimum may exist.", "lab_check": "This kind missed four of its five marks against measurements, in r²SCAN+rVV10, one of them only for want of two rates. The barriers out of bilayer silica's cage for Ar, Kr and Xe are 1% under, 11% over and 22% over those that we infer from release temperatures on Ru (Zhong et al., Adv. Funct. Mater. 29, 1806583), so their rise from Ar to Xe is 57% too steep. Ten wells on graphene are 19% deeper in all than values scaled from graphite's, and neon's twice as deep. Three wells' heights are within 4%. Of twelve measured limits on rates through perfect sheets, ten are met, and for two we have no rate. We found no measured barrier for a known vacancy, boundary or hole, so those are unchecked.", "known_errors": "The search can miss a lower path or minimum. Eight random cases were searched again, harder and from another seed: seven gave the same within 2 meV, and one a top 16% higher. In cells 1.8 times as large, three cases on graphene and h-BN had tops and wells within 7%. The other functionals are at the main one's lattice constant, so part of their spread is strain. In graphene and h-BN, RPBE gains about 0.8 eV for each Å by which the sheet's bonds lengthen in all, which can be most of a low barrier, and rev-vdW-DF2 a third of that. On the chalcogenides that turns the relaxations' noise into up to 0.01 eV, or all of helium's well. ", "definitions": "Energies count from the free, relaxed gas and the empty sheet, unless they say otherwise. The path runs from above the sheet to below it. A height is that of the gas's centre of mass over the sheet's middle plane, as that lies about the opening. A well is a minimum in which the gas is whole, and none of its atoms lies within 1.2 times their covalent radii's sum of one of the sheet's. A minimum that fails that test counts as bonded, but for a noble gas's. The energy that is simply called the well's is that of the lowest before the path's first hump, or where the faces are alike or, as here, a flat sheet buckles by under 0.3 Å, of any deeper one after its last, whose mirror image would come first. One within the opening is any between the first and last humps, and can lie outside the sheet. The contacts are the shortest, and the tightest for the atoms' covalent radii, and needn't be whole shells. An element's widening is the mean move, away from the gas and within the sheet's plane, of its atom that is nearest to the gas and any up to 0.3 Å further.", "empty_sheet": {"cell": "B54O12N46", "lattice_constant_A": 2.498, "faces_are_alike": false, "widest_straight_channel_radius_to_the_nuclei_A": 3.88, "buckling_A": 0.17, "cell_moment_muB": 0, "gap_between_the_cells_levels_at_Γ_eV": {"r²SCAN+rVV10": 5.56, "HSE06+D3(BJ)": 6.05}, "about": "This is the lowest form that was found from starts near the plain cut. One whose atoms have hopped to other sites could be lower.", "largest_move_as_the_opening_relaxed_A": 0.14}, "free_gas": {"moment_muB": 0}, "outcome": "In r²SCAN+rVV10 the path's images show no hump of over 0.02 eV, so no saddle was climbed.", "energies": {"well_over_the_free_gas_eV": {"r²SCAN+rVV10": -0.088, "rev-vdW-DF2": -0.079, "RPBE+D3(0)": -0.078}}, "well": {"height_A": 2.35, "from_the_axis_A": 2.99, "closest_contacts_A": ["Ar to O 3.42", "Ar to O 3.42", "Ar to O 3.51", "Ar to O 3.51", "Ar to B 3.70", "Ar to B 3.71"], "bader_charge_e": 0.0, "largest_move_of_a_sheet_atom_A": 0.05, "cell_moment_muB": 0, "gap_between_the_cells_levels_at_Γ_eV": {"r²SCAN+rVV10": 5.56, "HSE06+D3(BJ)": 6.04}}, "path": {"about": "In r²SCAN+rVV10 on the quicker settings, with the smearing's entropy. Here energies count from the first image, in which the gas is already near the sheet, at about -0.03 eV from the free gas. The images include the saddles that were climbed. The others are only roughly relaxed, on springs, and can lie a few per cent over those. Of two humps that mirror each other only one was climbed.", "images_height_A": [3.02, 2.47, 1.92, 1.37, 0.82, 0.27, -0.28, -0.83, -1.38, -1.93, -2.48, -3.03], "images_eV": [0.0, -0.01, -0.03, -0.04, -0.05, -0.05, -0.05, -0.05, -0.04, -0.02, -0.01, 0.0]}, "structures": {"about": "Cartesian positions in Å, from r²SCAN+rVV10, of the guest and then of 30 of the sheet's atoms about its way.", "cell": [[19.986, 0.0, 0.0], [-9.993, 17.309, 0.0], [0.0, 0.0, 14.0]], "empty": ["B -2.45 4.35 -0.03", "O -1.22 3.69 -0.04", "B 2.54 -4.30 -0.05", "O 2.58 -2.90 -0.06", "O 3.81 -0.78 -0.06", "B 0.00 4.35 -0.02", "O 1.22 3.69 -0.04", "N 0.00 5.79 0.02", "B 3.76 -2.17 -0.04", "N 5.01 -2.89 0.01", "B 4.99 -0.05 -0.04", "N 6.25 -0.75 0.00", "O 5.03 1.33 -0.06", "B 2.45 4.35 -0.03", "O 3.66 3.69 -0.05", "B 1.24 6.51 0.03", "N 2.48 5.79 0.00", "B 6.26 -2.18 0.02", "B 7.49 -0.01 0.00", "B 6.19 2.09 -0.05", "N 7.48 1.43 -0.03", "B 4.91 4.31 -0.05", "N 6.16 3.56 -0.05", "B 3.74 6.50 0.00", "N 4.98 5.76 -0.03", "O -3.81 -0.78 -0.04", "B -3.76 -2.17 -0.02", "O -2.58 -2.90 -0.04", "O -3.66 3.69 -0.05", "O 1.36 -5.02 -0.07"], "well": ["Ar 2.59 1.49 2.30", "B -2.45 4.35 -0.05", "O -1.22 3.69 -0.07", "B 2.54 -4.30 -0.05", "O 2.58 -2.90 -0.08", "O 3.81 -0.78 -0.08", "B 0.00 4.35 -0.04", "O 1.22 3.69 -0.07", "N 0.00 5.79 0.03", "B 3.76 -2.17 -0.05", "N 5.01 -2.89 0.02", "B 4.99 -0.05 -0.06", "N 6.25 -0.75 0.00", "O 5.03 1.33 -0.10", "B 2.45 4.35 -0.05", "O 3.66 3.69 -0.09", "B 1.24 6.51 0.05", "N 2.48 5.79 0.01", "B 6.26 -2.18 0.04", "B 7.49 -0.01 0.00", "B 6.19 2.09 -0.08", "N 7.48 1.43 -0.05", "B 4.91 4.31 -0.07", "N 6.16 3.56 -0.09", "B 3.74 6.50 0.00", "N 4.98 5.76 -0.04", "O -3.81 -0.78 -0.05", "B -3.76 -2.17 -0.02", "O -2.58 -2.90 -0.05", "O -3.66 3.69 -0.08", "O 1.36 -5.02 -0.08"]}, "run_times": ["r²SCAN+rVV10 relaxations of the perfect sheet's unit in VASP, at eight lattice constants (2 atoms): 412 s on 8 vCPUs (AMD EPYC).", "starting structures, relaxed by the learned potential PET-MAD-S 1.6, 2 runs (112 atoms): 98 to 314 s each on 4 vCPUs (AMD EPYC).", "r²SCAN+rVV10 relaxation in VASP, with any trials of other spin states, 6 runs (112 to 113 atoms): 2,011 to 11,978 s each on 16 vCPUs (AMD EPYC, Intel Xeon).", "a search for resting places and paths, by the learned potential PET-MAD-S 1.6 (113 atoms): 184 s on 8 vCPUs (Intel Xeon).", "r²SCAN+rVV10 relaxation of one image across its path, in VASP, 12 runs (113 atoms): 265 to 667 s each on 16 vCPUs (AMD EPYC, Intel Xeon).", "single points in VASP, with any trials of other spin states, by r²SCAN+rVV10, rev-vdW-DF2, RPBE+D3(0), 2 runs (112 to 113 atoms): 1,114 to 2,534 s each on 16 vCPUs (AMD EPYC).", "single points in VASP, with any trials of other spin states, by r²SCAN+rVV10, HSE06+D3(BJ), 2 runs (112 to 113 atoms): 1,334 to 1,352 s each on 32 vCPUs (Intel Xeon).", "single points in VASP, with any trials of other spin states, by r²SCAN+rVV10, rev-vdW-DF2, RPBE+D3(0) (1 atoms): 211 s on 8 vCPUs (AMD EPYC).", "single points in VASP, with any trials of other spin states, by r²SCAN+rVV10, HSE06+D3(BJ) (1 atoms): 169 s on 8 vCPUs (AMD EPYC).", "single points in VASP, with any trials of other spin states, by r²SCAN+rVV10 (1 atoms): 88 s on 8 vCPUs (AMD EPYC)."]}